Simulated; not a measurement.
{"formula": "K4Ce3ScS8", "space_group": "R-3m", "property": "effective masses", "method": {"name": "r²SCAN+rVV10 without spin–orbit coupling or phonons, as the bare bands' conductivity masses, averaged over each edge's carriers at 300 K", "program": "The DFT code and BoltzTraP2 26.3.1", "known_error": "We have no test on magnets or on bands as narrow as its holes', whose masses depend strongly on the functional, and whose real carriers often hop as small polarons."}, "notes": ["A carrier's mass is the harmonic mean over directions.", "The distance to the next band is the least at one k-point, among the states within 0.1 eV of the edge.", "The masses are averaged over magnetic domains.", "A density-of-states mass is that of one band with both spins which would hold as many carriers.", "The moments are held in their order, which a real crystal may have lost at 300 K. Another order, even of nearly the same energy, can halve or double a heavy mass.", "Values are capped at 50 mₑ. A heavier mass is only rough, and the interpolation's noise can make it far too light.", "The calculated cell is nearly 4 copies of a smaller one. That folds the bands, so the next band can be the same one, brought from another wavevector.", "The remaining notes are on the crystal's structure and ground state.", "r²SCAN leaves the 4f electron of trivalent Ce at the Fermi level, which can make an insulator a metal. A partly filled 4f shell has several states in r²SCAN, and a calculation can end in one that is up to 0.1 eV per atom above the lowest.", "Beside the open 4f shell of trivalent Ce, Eu or Yb, the gap in r²SCAN+rVV10 usually opens at the 4f levels, and was 4 to 8 times too narrow in our tests on five oxides.", "r²SCAN+rVV10 can choose the wrong magnetic order, or give one to a crystal that really has none."], "caution": "Some of these results are doubtful; see the notes after them.", "values": {"electron_mass_mₑ": 0.86, "electron_masses_by_direction_mₑ": {"in the ab plane": 0.76, "along c": 1.2}, "electron_density_of_states_mass_mₑ": 0.59, "effective_density_of_conduction_states_at_300_K_per_cm3": 1.1e+19, "distance_to_the_next_conduction_band_of_its_spin_eV": 0.11, "distance_to_the_conduction_bottom_of_the_other_spin_eV": 0.04, "hole_mass_mₑ": "over 50", "hole_masses_by_direction_mₑ": {"in the ab plane": 44, "along c": "over 50"}, "hole_density_of_states_mass_mₑ": 17, "effective_density_of_valence_states_at_300_K_per_cm3": 1.8e+21, "distance_to_the_next_valence_band_of_its_spin_eV": 0.0, "distance_to_the_valence_top_of_the_other_spin_eV": 0.03}, "structure": {"cell": {"a": 8.238, "c": 21.785}, "sites": [["K", "3a", 0, 0, 0], ["K", "9e", 0.5, 0, 0], ["Ce", "9d", 0.5, 0, 0.5], ["Sc", "3b", 0, 0, 0.5], ["S", "6c", 0, 0, 0.2378], ["S", "18h", 0.1567, 0.8433, 0.5678]], "relaxed_in": "r²SCAN+rVV10", "starting_structure": "a calculated one from the Alexandria database"}, "ground_state": {"method": "r²SCAN+rVV10", "program": "dft", "energy_above_hull_meV_per_atom": 25, "magnetic_order": "ferrimagnetic", "kind_of_order_is_decided_in_this_method": false}, "notes_on_the_results": {"notes": ["Holes: 43.7 mₑ in the ab plane and 830 along c, with a harmonic mean of 64. Their density-of-states mass, that of one band with both spins which would hold as many carriers as all their valleys do, is 17.5 mₑ. At the edge's own wavevector, the next band of its spin lies 0.10 eV lower. Among the states within 0.1 eV of the edge, that vertical distance falls to zero. The other spin's edge lies about 0.03 eV lower.", "The gap of these bands, 0.53 eV, is well under HSE06's, 2.70, so their edges may be other states than the real ones, or have other shapes.", "The conduction band may be cerium's 4f, which r²SCAN misplaces.", "The remaining notes are on the crystal's structure and ground state.", "The magnetic order is undecided, since the lowest states are too close to rank with confidence.", "The magnetic order is in doubt, since the runs that ranked the orders may have filled the orbitals differently."]}, "run_times": {"this_property": ["r²SCAN+rVV10 single point with band energies, 6 runs (16 atoms, 128 k-points, spin-polarised): from 63 s (bands at 114 k-points) to 5.7 min (bands at 320 k-points) on 16 vCPUs, summing to 17 min.", "BoltzTraP2, band interpolation and Boltzmann transport (16 atoms, 10 bands, 223 irreducible k-points): 4 s on 4 vCPUs (AMD EPYC).", "Together these used 4.6 vCPU-hours."]}}